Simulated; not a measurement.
{"formula": "CaIrZnGe", "space_group": "R3m", "property": "orbital make-up of the electronic states", "method": {"name": "r²SCAN, with Löwdin's projections of the states", "program": "our DFT code", "known_error": "In our tests on 61 crystals, our DFT code and VASP agreed within 0.05 eV on a centre and 1 point on a share nine times in ten, but another choice of orbitals often changes a share by 10 to 60% of itself, and typically moves a centre by 0.1 eV, or by 0.3 for an early metal's d and 0.7 for a metal's p."}, "notes": ["Our DFT code projects the states on free atoms' orbitals, made orthogonal by Löwdin's method, and our own script averages over energy, so counts and shares are approximate.", "A shell's centre is the mean energy of the middle 80% of its filled states, over all its element's atoms, and its marks are the means around their 10% and 90% points. Its count includes its share of the bonds, so a formally empty shell has one too.", "In our tests against measurement (in arXiv:1505.05245 and arXiv:2007.11150), r²SCAN put the d states of Zn and Cd 1.6 to 3.2 eV too high.", "Energies are from the Fermi level, and states are counted down to −12 eV, or −17 for Zn 3d, Ge 4s and Ge 4p. A shell may have gaps between its marks, so its centre is a mean and needn't be a level. Weight in a distant band can pull a mark far out, and the centre too.", "Densities of states are of both spins, and are converged to about 5%, except beside narrow peaks and in dips. Those at the Fermi level are averaged over about 0.1 eV, so beside a steep edge they take in its tail.", "The rest of the states lies in shells that aren't named, such as most elements' outer s, or in no orbital, as between the atoms. Most metals' empty p shells aren't projected on, so their neighbours' counts and shares take in part of that weight.", "The empty d shell of Ca is projected on for the shares, and not for the counts.", "The d shell of Ca is wide enough to take in part of the neighbours' states, so its weight at the Fermi level can be too high.", "These states are calculated without spin–orbit coupling, which would split Ir 5d."], "values": {"filled_shells": {"Ir 5d": {"electrons_per_atom": 8.4, "centre_eV": -2.72, "lower_mark_eV": -5.1, "upper_mark_eV": -1.2}, "Zn 3d": {"electrons_per_atom": 10.0, "centre_eV": -7.44, "lower_mark_eV": -7.6, "upper_mark_eV": -7.1}, "Ge 4s": {"electrons_per_atom": 1.6, "centre_eV": -9.3, "lower_mark_eV": -10.7, "upper_mark_eV": -4.0}, "Ge 4p": {"electrons_per_atom": 3.4, "centre_eV": -3.53, "lower_mark_eV": -6.5, "upper_mark_eV": -0.6}}, "states_at_the_fermi_level_per_eV_per_atom": 0.36, "mean_states_per_eV_per_atom_in_ranges_from_the_fermi_level": {"−1.5 to 0 eV": 0.51, "−0.3 to 0 eV": 0.4, "0 to 0.3 eV": 0.36, "0 to 1.5 eV": 0.4}, "shares_at_the_fermi_level_percent": {"Ir 5d": 29, "Ge 4p": 28, "Ca 3d": 20, "Ge 4s": 2, "Zn 3d": 1, "the rest": 21}, "states_at_the_fermi_level_per_eV_per_atom_of_its_element": {"Ca 3d": 0.28, "Ir 5d": 0.42, "Zn 3d": 0.011, "Ge 4s": 0.024, "Ge 4p": 0.39}}, "structure": {"cell": {"a": 4.248, "c": 15.502}, "sites": [["Ca", "3a", 0, 0, 0], ["Ir", "3a", 0, 0, 0.1913], ["Zn", "3a", 0, 0, 0.8001], ["Ge", "3a", 0, 0, 0.5453]], "relaxed_in": "r²SCAN", "starting_structure": "a calculated one from the Alexandria database"}, "ground_state": {"method": "r²SCAN", "program": "our DFT code", "energy_above_hull_meV_per_atom": 114, "magnetic_order": "none"}, "notes_on_the_results": {"notes": ["Within 1.5 eV of the Fermi level the density of states, per eV and atom and averaged over about 0.1 eV, is highest (0.78) at −1.20 eV. It stays above half of that from −1.48 to −0.12 eV. Within 1.5 eV of the Fermi level it is lowest (0.28) at the upper end of that range."]}, "run_times": {"this_property": ["Our DFT code, r²SCAN single point with density of states, 2 runs (4 atoms, 10×10×10 k-mesh, 18×18×18 k-mesh for the density of states): 46 s to 2.9 min each on 4 vCPUs.", "Of these, the runs added for the analysis of the shells (methods run: r²SCAN) used 3.1 vCPU-minutes.", "Of these, the runs added for the analysis of the Fermi level (methods run: r²SCAN) used 11 vCPU-minutes.", "A calculation may also rest on runs that weren't added for it."]}}